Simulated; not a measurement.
{"formula": "MgCdTe2", "space_group": "P-4m2", "property": "point defect", "of": {"defect": "In on Cd's site"}, "method": {"name": "r²SCAN+rVV10 supercell at one k-point, searched from several starting structures in PBEsol, corrected for its size, and set against HSE06's band edges", "program": "VASP 6.6.1, with our DFT code for the band edges and the permittivity, and pydefect 0.10.1 for the correction", "known_error": "Twenty donors' levels were 0.15 eV from measured ones on average, but the seven deeper than 0.1 eV were 0.4 off and the worst 1.4; formation energies were 0.5 eV off for Schottky and Frenkel pairs, nearly all in halides, and a like calculation of neutral oxygen vacancies was 0.8 eV off."}, "notes": ["Charges from +1 to −1 were calculated, in a supercell of 48 atoms whose images lie 12.1 Å apart. There, at one mean-value k-point, away from Γ, VASP relaxed eleven defect structures with PBEsol, and then, with r²SCAN+rVV10, the best at each charge that the defect held. A relaxation stops, often at its first step in the second functional, once it is predicted to gain under 4 meV more in the first or 8 meV in the second, and that gain is counted. One that runs out of steps may have up to 50 meV left. The size correction (after Kumagai and Oba) uses a static permittivity of 8.6 to 8.7 by axis.", "The remaining notes are on the crystal's structure and ground state.", "The gap in r²SCAN+rVV10 is typically 20 to 30% too narrow, by our tests.", "With spin–orbit coupling a gap in r²SCAN+rVV10 is usually too narrow, so it needn't be nearer the real one than the gap without."], "caution": "Some of these results are doubtful; see the notes after them.", "structure": {"cell": {"a": 4.589, "c": 6.454}, "sites": [["Mg", "1a", 0, 0, 0], ["Cd", "1c", 0.5, 0.5, 0.5], ["Te", "2g", 0, 0.5, 0.2445]], "relaxed_in": "r²SCAN+rVV10", "starting_structure": "a calculated one from the Materials Project"}, "values": {"host_band_gap_eV": 2.37, "stable_charges": null, "transition_levels": [{"charges": "+1/0", "above_valence_band_eV": null, "below_conduction_band_eV": null}, {"charges": "0/-1", "above_valence_band_eV": null, "below_conduction_band_eV": null}], "formation_energy_with_fermi_level_at_valence_band_top_eV": {"+1": -1.03, "0": null, "-1": 3.01}, "formation_energy_with_fermi_level_in_mid_gap_eV": null, "growth_for_these_energies": {"favours_the_defect": "most", "chemical_potentials_from_elements_at_0_K_eV": {"In": -0.01, "Cd": -0.16}, "in_equilibrium_with": ["solid CdTe from the Materials Project", "solid InTe (structure by analogy)"]}, "unpaired_electrons": {"+1": 0, "0": 1, "-1": 0}}, "ground_state": {"method": "r²SCAN+rVV10", "program": "our DFT code", "energy_above_hull_meV_per_atom": 3, "magnetic_order": "none"}, "notes_on_the_results": {"notes": ["Aligned by the mean electrostatic potential, HSE06's valence-band top lies 0.25 eV below r²SCAN+rVV10's, and its conduction-band bottom 0.12 eV above r²SCAN+rVV10's, whose gap is 2.00 eV with the supercell's settings. These values leave out spin–orbit coupling, which narrows the ground state's gap by 0.25 eV. Unless it is said below, a deep level stays put while those edges move, so its depth changes by that edge's shift.", "The charges' crossing (+1/−1) lies 2.02 eV above the valence-band top.", "At a charge of +1, it has 4 Te at 2.80 Å, where Cd had 4 Te at 2.83 Å. At a charge of −1, it has 3 Te at 3.04 Å, 2 Mg at 3.21 to 3.24 Å and 1 Cd at 3.29 Å, where Cd had 4 Te at 2.83 Å (of which 1 Te is now 4.41 Å away), and lies 2.0 Å off the site. At a charge of 0 the defect has the localised electron. 37% of its orbital is on one In, with 50% in all on four Te nearby. The In's 4 bonds to Te, of 2.80 Å, lengthen by 0.16 Å.", "These energies put the crystal 3 meV per atom above its competing phases of other formulas, which is within the functional's error, so it is taken as level with them, which narrows the chemical potentials' range or fixes them.", "The following capture's numbers are only for information, and aren't settled, since the energy of one of its two charges isn't. At a charge of 0 the defect can capture a hole from the valence-band top, which frees 1.75 eV. The atoms then move, by 4.3 amu^½ Å in mass-weighted distance, and give 0.41 eV to phonons, so the emission peaks at 1.34 eV. Of that relaxation, 0.07 eV is the correction for the cell's size, mostly for the ions' polarisation beyond it. The motion and its forces are only those within the cell. By the forces that set off that motion, the phonons' mean energy is 18 meV, and so the Huang–Rhys factor is 23. That makes the band 0.20 eV wide at half its height in the cold, and 0.35 eV at 300 K. The two states' parabolas cross 1.1 eV up, which is the classical barrier to capture without light. Any error in HSE06's gap passes into these energies.", "At a charge of 0 the electron is loosely trapped. In our tests such ones came out up to 1.1 eV deeper than in HSE06, so that charge's energy and levels aren't settled. That charge may be the lowest in mid-gap, so the energy there isn't settled.", "These numbers aren't settled, and are only for information. The charges that came out stable are +1, 0 and −1. With the Fermi level at the valence-band top, the formation energy came out at 0.72 eV at a charge of 0. A localised carrier's energy is from an orbital of the distorted cell without it, and moves with its band edge from r²SCAN to HSE06. Counted from the valence-band top, the runs put the level (+1/0) at 1.75 eV and the level (0/−1) at 2.28 eV. In mid-gap the formation energy came out at 0.15 eV.", "With the Fermi level less than 1.03 eV above the valence-band top its energy is below zero, so it would form until it had pushed the Fermi level back.", "At a charge of −1 it has moved so far that it is really an interstitial beside a vacancy. Only the nearest neighbours are listed, so longer bonds may be left out."]}, "run_times": {"this_property": ["Our DFT code, r²SCAN single point, 2 runs (4 atoms): 6 s (64 k-points) and 6 s (256 k-points) on 4 vCPUs (AMD EPYC).", "Our DFT code, r²SCAN single point with band energies, 3 runs (4 atoms): from 4 s (245 k-points, bands at 4 k-points) to 9 s (64 k-points, bands at 66 k-points) on 4 vCPUs, summing to 19 s.", "Our DFT code, HSE06 single point with band energies (4 atoms, 64 k-points, bands at 1 k-point): 11 s on 16 vCPUs (AMD EPYC).", "Our DFT code, r²SCAN DFPT Γ-point phonons, permittivity and Born charges with their ground state (4 atoms, 108 k-points, further k-points of its own for the field's response): 1.9 min on 4 vCPUs (Intel Xeon Platinum 8259CL).", "pydefect, finite-size charge corrections, 15 runs: 2 to 3 s each on 4 vCPUs, summing to 31 s.", "Its runs, timed or not, include those on the perfect crystal, and any on an element, but not those behind its hull of competing phases."]}}